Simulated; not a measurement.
{"formula": "Ru4Al3B2", "space_group": "P4/mmm", "property": "dilute substitutional solute", "of": {"solute": "Ba"}, "method": {"name": "r²SCAN supercell, relaxed in a fixed cell and corrected for its strain", "program": "dft", "known_error": "In pure non-magnetic metals, plain r²SCAN missed 22 measured heats of solution by 0.13 eV on average and up to 0.5, 32 changes of volume by 0.6 Å³ and up to 3.8, with transition metals' the worst, and 18 bindings with a vacancy by 0.07 eV and up to 0.2, and all three heats at saturation were 0.3 to 0.7 eV too high; no compound was checked."}, "notes": ["One atom of Ba took the place of one of Al or Ru or B in a supercell of 72 atoms that repeats every 10.3 Å, and the atoms were relaxed in the fixed cell. Each of six unlike sites was calculated.", "An element's sites are numbered in the order in which the structure lists them."], "values": {"replaces": "Al", "site": ["Al", "4o", 0.1536, 0.5, 0.5], "heat_of_solution_from_its_element_eV": 4.78, "chemical_potential_of_the_replaced_atom_for_that_heat_from_its_element_eV": -1.45, "heat_of_solution_at_saturation_eV": 5.12, "change_of_volume_Å3_per_solute_atom": 18.2}, "structure": {"cell": {"a": 8.484, "c": 2.926}, "sites": [["Ru", "4j", 0.3239, 0.3239, 0], ["Ru", "4l", 0.2551, 0, 0], ["Al", "1b", 0, 0, 0.5], ["Al", "1d", 0.5, 0.5, 0.5], ["Al", "4o", 0.1536, 0.5, 0.5], ["B", "4k", 0.1942, 0.1942, 0.5]], "relaxed_in": "r²SCAN", "starting_structure": "a calculated one from the Materials Project"}, "ground_state": {"method": "r²SCAN", "program": "dft", "energy_above_hull_meV_per_atom": 0, "magnetic_order": "none"}, "notes_on_the_results": {"notes": ["Its heat of solution on Al3 is 4.78 eV, counted from bcc Ba (space group Im-3m). That is for the growth of the host that favours the solute most, with a chemical potential, counted from the element at 0 K, of −1.45 eV for Al, in equilibrium with elemental Ru and solid RuB (structure by analogy). The heat would be 6.21 eV on Ru2, 6.54 eV on Al1, 7.25 eV on Al2, 8.36 eV on Ru1 and 10.36 eV on B, in the growth that favours each. So those differences needn't be site preferences. The Ba prefers the site of Al3 to that of Ru2 by 2.35 eV where the host is grown poorest in Al, the site of Al3 to that of Ru2 by 0.68 eV where it is poorest in Ru, and the site of Al3 to that of Ru2 by 2.32 eV where it is poorest in B. At saturation the heat on Al3 is 5.12 eV, with chemical potentials, counted from the elements at 0 K, of 0.00 eV for Ba and −1.10 eV for Al, in equilibrium with solid RuAl from the Materials Project and solid BaRu₂B₂ from Alexandria. That heat depends on how stable solid BaRu₂B₂ really is, for which only a predicted structure was used. The higher the heat at saturation, the less dissolves.", "With the Ba on Al3, relaxing moves the nearest atoms: 8 Ru by 0.05 to 0.18 Å outwards; 4 Al by between 0.03 Å inwards and 0.43 Å outwards; 2 B by 0.12 Å outwards. The Ba ends 0.46 Å off the site, and as nearest neighbours has 4 Al at 2.58 to 3.36 Å, 2 B at 2.84 Å and 8 Ru at 2.87 Å. By the cell's stress and the host's bulk modulus, each atom of Ba would swell the crystal by 18.2 Å³, or 156% of a mean atom's volume. For the fixed cell's strain, 0.21 eV has been taken off its energy there. For a large misfit, larger cells changed the heats by up to 0.2 eV in our three tests, and may change them by more. This state has no moments, and no run started with one on the solute.", "On Ru2 the Ba would change the volume by +18.4 Å³, ends 0.50 Å off the site, and has 4 B at 2.66 Å, 4 Ru at 2.67 to 3.03 Å and 6 Al at 2.80 to 3.07 Å. On Al1 it would change the volume by +14.6 Å³, and has 4 B at 2.56 Å, 8 Ru at 2.81 Å and 2 Al at 3.02 Å. On Al2 it would change the volume by +15.4 Å³, and has 8 Ru at 2.64 Å and 6 Al at 3.03 Å. On Ru1 it would change the volume by +18.4 Å³, and has 2 B at 2.55 Å, 6 Al at 2.75 to 2.87 Å and 6 Ru at 2.86 to 2.93 Å. On B it would change the volume by +25.0 Å³, and has 1 Al at 2.43 Å and 6 Ru at 2.51 to 2.61 Å.", "No site between the atoms was calculated. Each cell was relaxed again after the Ba had been pushed 0.3 Å off its place, so that no symmetry could hold it. That gained no more than 0.02 eV. A lower form may still have been missed. Zero-point motion and the entropy of vibrations are left out."]}, "run_times": {"this_property": ["Choice of a supercell: 2 s on 16 vCPUs (AMD EPYC).", "r²SCAN single point, 15 runs: from 11 s (18 atoms, 768 k-points) to 2.3 min (72 atoms, 192 k-points) on 16 vCPUs (AMD EPYC), summing to 16 min.", "r²SCAN relaxation in a fixed cell, 18 runs (72 atoms, 3×3×3 k-mesh): from 24 s (4 steps) to 91 s (7 steps) on 16 vCPUs (AMD EPYC), summing to 17 min.", "Together these used 8.8 vCPU-hours.", "Its runs, timed or not, include those on the perfect crystal, but not any shared ones behind its elements' energies and its competing phases."]}}